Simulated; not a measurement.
{"title": "On SrF₂(111), one Sr atom takes 1 PEt₃", "sort": "ligand addition", "process": "A model of a step in thermal atomic layer etching. Materials and reagents are varied systematically, so this pair needn't be a known or workable etch.", "surface": "SrF₂(111). The reacting atom is one of the top Sr atoms, chosen for its low coordination. It starts with 7 F as neighbours, of which no F is terminal.", "notation": "Each energy is that of its equation's right side less the left, so it's negative where energy is released. What isn't in square brackets is a gas. PEt₃ is triethylphosphine.", "series": [{"series": "On fluorides and fluorinated surfaces, a metal atom takes 1 PEt₃", "what_changes": "the surface", "here": "SrF₂(111)"}, {"series": "On the (111) face of a fluorite difluoride, a metal atom takes 1 PEt₃", "what_changes": "the compound", "here": "SrF₂"}, {"series": "On SrF₂(111), one Sr atom takes 1 of a neutral base", "what_changes": "the ligand", "here": "PEt₃"}, {"series": "On SrF₂(111), one Sr atom takes one PEt₃ after another", "what_changes": "their number", "here": 1}], "method": {"slab": "The slab was cut from the crystal, at r²SCAN+rVV10's lattice, as a stoichiometric and nonpolar one whose ending the learned potential PET-MAD chose. Both its sides were relaxed in r²SCAN+rVV10 before its lowest atoms were held. For this record DFT relaxed all but the 18 held atoms of the slab's 81 (Sr₂₇F₅₄), in a periodic cell of 12.23 by 12.23 Å at 60° (1.29 nm²) that is 27.5 Å high.", "dft": "Plane-wave PAW DFT in our DFT code, with a cutoff of 570 eV (around which the plane waves fade out), the Γ point alone, Gaussian smearing of 0.02 eV and a dipole correction. Each gas is one molecule in a box, at the same cutoff. Structures were converged on r²SCAN+rVV10's own forces, to 0.03 eV/Å unless a doubt says otherwise, by our optimiser, in which a learned potential only chooses the next point. Each energy is then a single point with a search for lower electronic states, magnetic ones included. The values in HSE06-D3(BJ), rev-vdW-DF2, RPBE and ωB97M-V are such single points on r²SCAN+rVV10's structures, and not those methods' own minima or saddles. RPBE has no dispersion term, so can put a state that dispersion binds, as it does a large adsorbed molecule, far too high.", "search": "Each changed surface was searched with the potential PET-MAD-S 1.6, learned from r²SCAN without spin, with D3(BJ) added, in 144 to 480 relaxations from random starts, short hot dynamics, ligands placed anew and hops of anions. Only forms in which every ligand is whole and bonded to the reacting atom, and no other metal atom has moved by over 1.6 Å, were counted. Those counts include a deeper search, from new starts and with more moves of anions, for the surface without its Sr atom and 2 F. The vacancy was also searched without the limit on moves, which gained 0.1 eV at most. Molecules' shapes and spins were searched with the learned potential OrbMol-v2. DFT relaxed the lowest one or few of each, and its own lowest is given. A lower form may exist.", "crystal": "The bulk crystal is SrF₂ in the space group Fm-3m, relaxed in r²SCAN+rVV10, with a 6×6×6 mesh of k-points."}, "known_errors": ["This sort of step hasn't been checked against measurements on surfaces.", "A search with twice the effort and another seed led DFT to a form of one of the changed surfaces over 0.1 eV lower in 11 of 46 repeated cases (by up to 1.33 eV). Those repeats were made without any deeper search. On halides, slabs with 1.5 to 2.1 times the atoms changed 12 cases' energies by 0.076 eV on average (2.1% of their mean size), and by at most 0.22. VASP, on the same structures and where it found the same total moments, changed 26 cases' energies by 0.035 eV on average (1.3% of their mean size), and by at most 0.18. A finer k-mesh changed 24 cases' energies by 0.007 eV on average (0.2% of their mean size), and by at most 0.08.", "With two or more ligands on the atom, one search alone can miss a far lower form. ", "Molecules and crystals passed our check of the changes between like cases, against measured or tabulated enthalpies, which include the vibrations that these energies lack. r²SCAN+rVV10's mean errors, with their shares of the enthalpies' mean size, were 0.17 eV (5%) for 19 sublimations of halides, 0.10 eV (9%) for 13 gaseous dimers and adducts, 0.31 eV (33%) for 9 gas reactions that each exchange two to four F for Cl (half of it from InF₃ alone) and 0.33 eV (35%) for 4 reactions that form gaseous acetylacetonates. In the first two groups its values mostly lie above the enthalpies. On r²SCAN+rVV10's structures the four shares were 4, 8, 50 and 52% in HSE06-D3(BJ); 11, 10, 39 and 46% in rev-vdW-DF2; 43, 42, 41 and 53% in RPBE; 4, 5, 35 and 24% in ωB97M-V.", "Energies are electronic ones, extrapolated to no smearing, with no zero-point, thermal or entropy terms and no spin–orbit coupling. They hold for this slab and coverage, and the slab's size wasn't varied for this case.", "These are differences between minima. No barrier was calculated, nor any decomposition of the ligands, and each gas is the one written molecule, though some would condense or form larger ones."], "values": [{"quantity": "energy to take up the last ligand", "definition": "[the starting surface] + PEt₃ → [the surface with 1 PEt₃ on its Sr atom]", "eV": {"r²SCAN+rVV10": -0.76, "HSE06-D3(BJ)": -0.97, "rev-vdW-DF2": -0.64, "RPBE": 0.12, "ωB97M-V": -0.75}, "agreement": "The 4 methods with dispersion agree on the sign, and span 0.33 eV, or 43% of r²SCAN+rVV10's value. RPBE, without dispersion, has the opposite sign to r²SCAN+rVV10."}, {"quantity": "energy for the atom to leave with its ligands", "definition": "[the surface with 1 PEt₃ on its Sr atom] → [the surface without its Sr atom and 2 F] + SrF₂(PEt₃)", "eV": {"r²SCAN+rVV10": 6.7, "HSE06-D3(BJ)": 6.73, "rev-vdW-DF2": 6.07, "RPBE": 4.36, "ωB97M-V": 6.81}, "agreement": "The 4 methods with dispersion agree on the sign, and span 0.74 eV, or 11% of r²SCAN+rVV10's value. RPBE, without dispersion, has the same sign as r²SCAN+rVV10."}, {"quantity": "energy for the atom to leave as its plain halide", "definition": "[the starting surface] → [the surface without its Sr atom and 2 F] + SrF₂", "eV": {"r²SCAN+rVV10": 6.8, "HSE06-D3(BJ)": 6.65, "rev-vdW-DF2": 6.22, "RPBE": 5.05, "ωB97M-V": 6.88}, "agreement": "The 4 methods with dispersion agree on the sign, and span 0.66 eV, or 10% of r²SCAN+rVV10's value. RPBE, without dispersion, has the same sign as r²SCAN+rVV10."}, {"quantity": "energy of the whole removal from this site", "definition": "[the starting surface] + PEt₃ → [the surface without its Sr atom and 2 F] + SrF₂(PEt₃)", "eV": {"r²SCAN+rVV10": 5.94, "HSE06-D3(BJ)": 5.76, "rev-vdW-DF2": 5.43, "RPBE": 4.48, "ωB97M-V": 6.06}, "agreement": "The 4 methods with dispersion agree on the sign, and span 0.63 eV, or 11% of r²SCAN+rVV10's value. RPBE, without dispersion, has the same sign as r²SCAN+rVV10."}, {"quantity": "energy of the whole removal from the bulk crystal", "definition": "[one Sr atom's share of the bulk crystal] + PEt₃ → SrF₂(PEt₃)", "eV": {"r²SCAN+rVV10": 3.78, "HSE06-D3(BJ)": 3.69, "rev-vdW-DF2": 3.41, "RPBE": 2.72, "ωB97M-V": 3.82}, "agreement": "The 4 methods with dispersion agree on the sign, and span 0.41 eV, or 11% of r²SCAN+rVV10's value. RPBE, without dispersion, has the same sign as r²SCAN+rVV10."}], "states": {"about": "All of these are r²SCAN+rVV10's, unless a key names another method. An atom's number is its place in the cell, and a bonded neighbour is any atom within about 1.3 times the sum of the covalent radii. A slab's gap and edges are those of the whole thin slab at its k-points, surface states and underside included, so they aren't the material's own. Where a molecule has no bound empty level, its LUMO is a state of its box. The dipole is the whole cell's, and is positive where its positive end is on top. Numbers differ from state to state. Positions are those of the reacting atom, its ligands and their bonded neighbours, or of the atoms around a vacancy, with the vacuum along +z.", "each": [{"state": "the starting surface", "formula": "Sr₂₇F₅₄", "bonded_neighbours_Å": {"Sr21": "F45 2.47, F70 2.49, F71 2.49, F65 2.49, F43 2.50, F63 2.50, F44 2.50"}, "bonds_that_tie_it_to_the_surface_Å": {"Sr21": [2.47, 2.49, 2.49, 2.49, 2.5, 2.5, 2.5]}, "bader_charges_e": {"Sr21": 1.72}, "gap_eV": {"r²SCAN+rVV10": 7.2, "HSE06-D3(BJ)": 8.32}, "band_edges_from_the_vacuum_eV": {"r²SCAN+rVV10": {"highest_filled": -8.15, "lowest_empty": -0.95}, "HSE06-D3(BJ)": {"highest_filled": -9.22, "lowest_empty": -0.9}}, "dipole_e_Å": 0.0, "positions_Å": "Sr21 10.19 3.53 13.45; F43 10.19 1.17 12.61; F44 12.23 4.70 12.61; F45 10.19 3.53 10.98; F63 8.15 4.70 12.61; F65 12.23 2.35 14.26; F70 10.19 5.88 14.25; F71 8.15 2.35 14.26"}, {"state": "the surface with 1 PEt₃ on its Sr atom", "formula": "Sr₂₇PC₆H₁₅F₅₄", "other_starts_relaxed_by_dft_lie_higher_by_eV": [0.06, 0.19], "bonded_neighbours_Å": {"Sr21": "F44 2.51, F43 2.51, F63 2.51, F71 2.53, F65 2.53, F70 2.53, F45 2.54, P82 3.21"}, "bonds_that_tie_it_to_the_surface_Å": {"Sr21": [2.51, 2.51, 2.51, 2.53, 2.53, 2.53, 2.54]}, "ligands'_bonds_to_metal_atoms_Å": ["PEt₃: P82–Sr21 3.21"], "rise_from_its_starting_place_Å": 0.07, "bader_charges_e": {"Sr21": 1.7, "P82": 1.56, "sum over the ligands": 0.04}, "gap_eV": {"r²SCAN+rVV10": 4.89, "HSE06-D3(BJ)": 5.33}, "band_edges_from_the_vacuum_eV": {"r²SCAN+rVV10": {"highest_filled": -5.43, "lowest_empty": -0.54}, "HSE06-D3(BJ)": {"highest_filled": -5.96, "lowest_empty": -0.63}}, "dipole_e_Å": 0.34, "positions_Å": "Sr21 10.19 3.53 13.52; F43 10.19 1.18 12.63; F44 12.22 4.70 12.63; F45 10.19 3.53 10.98; F63 8.15 4.70 12.63; F65 12.29 2.33 14.27; F70 10.18 5.94 14.27; F71 8.10 2.31 14.27; P82 10.20 3.51 16.73; C83 11.78 3.91 17.58; C84 12.45 5.17 17.03; C85 9.05 4.69 17.56; C86 7.64 4.65 16.97; C87 9.74 1.93 17.56; C88 10.49 0.73 17.01; H89 11.60 3.99 18.66; H90 12.44 3.05 17.43; H91 11.80 6.04 17.13; H92 13.38 5.39 17.56; H93 12.69 5.05 15.98; H94 9.04 4.49 18.64; H95 9.48 5.69 17.42; H96 7.65 4.92 15.91; H97 7.20 3.65 17.06; H98 6.98 5.35 17.48; H99 9.90 2.04 18.64; H100 8.66 1.80 17.41; H101 11.57 0.86 17.10; H102 10.26 0.58 15.95; H103 10.22 -0.19 17.53"}, {"state": "PEt₃", "formula": "PC₆H₁₅", "other_starts_relaxed_by_dft_lie_higher_by_eV": [0.1], "bader_charges_e": {"P1": 1.51}}, {"state": "the surface without its Sr atom and 2 F", "formula": "Sr₂₆F₅₂", "other_starts_relaxed_by_dft_lie_higher_by_eV": [0.28, 0.48], "bonded_neighbours_Å": {"F62": "Sr20 2.35, Sr19 2.44, Sr18 2.46", "F42": "Sr26 2.36, Sr23 2.44, Sr8 2.46", "F43": "Sr21 2.41, Sr24 2.41, Sr9 2.51", "F44": "Sr9 2.38, Sr18 2.38, Sr8 2.38", "F68": "Sr19 2.34, Sr23 2.34", "Sr20": "F62 2.35, F50 2.39, F51 2.41, F69 2.43, F52 2.46, F65 2.49", "Sr26": "F42 2.36, F50 2.38, F53 2.41, F63 2.43, F56 2.46, F65 2.48", "Sr24": "F58 2.36, F61 2.40, F43 2.41, F67 2.44, F56 2.46, F64 2.47"}, "gap_eV": {"r²SCAN+rVV10": 5.98, "HSE06-D3(BJ)": 7.01}, "dipole_e_Å": 0.24, "positions_Å": "Sr20 8.00 7.05 13.36; Sr24 8.29 14.25 13.37; Sr26 6.03 10.44 13.36; F42 4.12 11.61 12.62; F43 6.28 15.40 12.67; F44 10.20 3.54 10.73; F62 8.04 4.81 12.62; F68 7.66 2.07 14.63"}, {"state": "SrF₂(PEt₃)", "formula": "SrPC₆H₁₅F₂", "other_starts_relaxed_by_dft_lie_higher_by_eV": [0.09], "bonded_neighbours_Å": {"Sr1": "F3 2.14, F2 2.15, P4 3.14"}, "bader_charges_e": {"Sr1": 1.63, "F2": -0.85, "F3": -0.85, "P4": 1.48}, "homo_lumo_gap_eV": {"r²SCAN+rVV10": 5.3, "HSE06-D3(BJ)": 5.51}, "positions_Å": "Sr1 8.05 7.01 7.99; F2 9.94 6.20 8.59; F3 6.40 7.44 9.29; P4 9.26 9.91 8.06; C5 9.91 10.91 6.65; C6 10.71 12.16 7.00; C7 8.19 11.10 8.97; C8 7.55 10.48 10.22; C9 10.71 9.73 9.18; C10 11.83 8.91 8.55; H11 10.51 10.23 6.04; H12 9.03 11.16 6.05; H13 11.61 11.91 7.55; H14 11.01 12.67 6.09; H15 10.12 12.86 7.59; H16 8.77 11.99 9.24; H17 7.41 11.43 8.27; H18 6.88 11.19 10.69; H19 8.31 10.21 10.96; H20 6.98 9.58 9.98; H21 11.05 10.73 9.48; H22 10.35 9.23 10.08; H23 12.21 9.37 7.64; H24 12.67 8.83 9.25; H25 11.49 7.90 8.33"}, {"state": "SrF₂", "formula": "SrF₂", "bonded_neighbours_Å": {"Sr1": "F3 2.11, F2 2.11"}, "bader_charges_e": {"Sr1": 1.68, "F3": -0.84}}]}, "run_times": ["r²SCAN+rVV10 relaxation in our DFT code, with the learned potential PET-MAD choosing the steps, 10 runs (78 to 103 atoms): 25 to 104 s each on 16 vCPUs (AMD EPYC, AMD EPYC 9755).", "r²SCAN+rVV10 single point in our DFT code, with a search for lower electronic states, 10 runs (78 to 103 atoms): 33 to 86 s each on 16 vCPUs (AMD EPYC, Intel Xeon).", "search for low forms with the learned potential PET-MAD and D3(BJ), 5 runs (78 to 103 atoms): 1,191 to 2,594 s each on 16 vCPUs (AMD EPYC, Intel Xeon).", "search for low forms with the learned potential PET-MAD and D3(BJ) (81 atoms): 1,567 s on 32 vCPUs (AMD EPYC).", "rev-vdW-DF2 single point in our DFT code, with a search for lower electronic states, 4 runs (78 to 103 atoms): 29 to 50 s each on 16 vCPUs (AMD EPYC).", "RPBE single point in our DFT code, with a search for lower electronic states, 4 runs (78 to 103 atoms): 20 to 75 s each on 16 vCPUs (AMD EPYC, Intel Xeon Platinum 8375C).", "HSE06-D3(BJ) single point in our DFT code, with a search for lower electronic states, 3 runs (78 to 81 atoms): 13 to 14 s each on one H200.", "ωB97M-V single point in our DFT code, with a search for lower electronic states, 2 runs (78 to 81 atoms): 20 to 23 s each on one H200.", "HSE06-D3(BJ) single point in our DFT code, with a search for lower electronic states (103 atoms): 14 s on one H100.", "ωB97M-V single point in our DFT code, with a search for lower electronic states, 2 runs (78 to 103 atoms): 22 to 43 s each on one H100.", "search for a molecule's low forms with the learned potential OrbMol-v2, 3 runs (3 to 25 atoms): 8 to 101 s each on 8 vCPUs (AMD EPYC, Intel Xeon).", "r²SCAN+rVV10 relaxation of a molecule in our DFT code, with the learned potential OrbMol-v2 choosing the steps, 5 runs (3 to 25 atoms): 28 to 52 s each on 16 vCPUs (AMD EPYC).", "r²SCAN+rVV10 single point of a molecule in our DFT code, with a search for lower electronic states, 3 runs (3 to 22 atoms): 29 to 63 s each on 8 vCPUs (AMD EPYC).", "rev-vdW-DF2 single point of a molecule in our DFT code, with a search for lower electronic states, 2 runs (3 to 22 atoms): 26 to 40 s each on 8 vCPUs (AMD EPYC).", "RPBE single point of a molecule in our DFT code, with a search for lower electronic states, 2 runs (3 to 22 atoms): 10 to 18 s each on 8 vCPUs (AMD EPYC).", "HSE06-D3(BJ) single point of a molecule in our DFT code, with a search for lower electronic states (22 atoms): 15 s on one H200.", "ωB97M-V single point of a molecule in our DFT code, with a search for lower electronic states (22 atoms): 21 s on one H200.", "r²SCAN+rVV10 single point of a molecule in our DFT code, with a search for lower electronic states, 2 runs (25 atoms): 83 to 95 s each on 16 vCPUs (AMD EPYC 9755, Intel Xeon 6975P-C).", "rev-vdW-DF2 single point of a molecule in our DFT code, with a search for lower electronic states (25 atoms): 118 s on 16 vCPUs (Intel Xeon).", "RPBE single point of a molecule in our DFT code, with a search for lower electronic states (25 atoms): 88 s on 16 vCPUs (Intel Xeon).", "HSE06-D3(BJ) single point of a molecule in our DFT code, with a search for lower electronic states (25 atoms): 17 s on one H100.", "ωB97M-V single point of a molecule in our DFT code, with a search for lower electronic states (25 atoms): 23 s on one H100.", "HSE06-D3(BJ) single point of a molecule in our DFT code, with a search for lower electronic states (3 atoms): 25 s on 8 vCPUs (AMD EPYC).", "ωB97M-V single point of a molecule in our DFT code, with a search for lower electronic states (3 atoms): 75 s on 8 vCPUs (AMD EPYC).", "r²SCAN+rVV10 single point of the bulk crystal in our DFT code, with a search for lower electronic states (3 atoms): 4 s on 16 vCPUs (AMD EPYC).", "rev-vdW-DF2 single point of the bulk crystal in our DFT code, with a search for lower electronic states (3 atoms): 4 s on 16 vCPUs (AMD EPYC).", "RPBE single point of the bulk crystal in our DFT code, with a search for lower electronic states (3 atoms): 3 s on 16 vCPUs (AMD EPYC).", "HSE06-D3(BJ) single point of the bulk crystal in our DFT code, with a search for lower electronic states (3 atoms): 30 s on 16 vCPUs (AMD EPYC).", "ωB97M-V single point of the bulk crystal in our DFT code, with a search for lower electronic states (3 atoms): 18 s on one H200."]}